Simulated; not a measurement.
{"formula": "Y2Co2In", "space_group": "C2/c", "property": "orbital make-up of the electronic states", "method": {"name": "r²SCAN, with Löwdin's projections of the states", "program": "our DFT code", "known_error": "In our tests on 61 crystals, our DFT code and VASP agreed within 0.05 eV on a centre and 1 point on a share nine times in ten, but another choice of orbitals often changes a share by 10 to 60% of itself, and typically moves a centre by 0.1 eV, or by 0.3 for an early metal's d and 0.7 for a metal's p."}, "notes": ["Our DFT code projects the states on free atoms' orbitals, made orthogonal by Löwdin's method, and our own script averages over energy, so counts and shares are approximate.", "A shell's centre is the mean energy of the middle 80% of its filled states, over all its element's atoms, and its marks are the means around their 10% and 90% points. Its count includes its share of the bonds, so a formally empty shell has one too.", "Energies are from the Fermi level, and states are counted down to −12 eV, or −17 for Y 4d, In 5s and In 5p. A shell may have gaps between its marks, so its centre is a mean and needn't be a level. Weight in a distant band can pull a mark far out, and the centre too.", "Densities of states are of both spins, and are converged to about 5%, except beside narrow peaks and in dips. Those at the Fermi level are averaged over about 0.1 eV, so beside a steep edge they take in its tail.", "The rest of the states lies in shells that aren't named, such as most elements' outer s, or in no orbital, as between the atoms. Most metals' empty p shells aren't projected on, so their neighbours' counts and shares take in part of that weight.", "The d shell of Y is wide enough to take in part of the neighbours' states, so its weight in the filled states and at the Fermi level can be too high.", "These states are calculated without spin–orbit coupling, which would split In 5p.", "The remaining notes are on the crystal's structure and ground state.", "r²SCAN puts the magnetic metals Cr, Fe and Co too low in energy beside many of their compounds, so one that has been made can seem unstable, most of all where that element is among its competing phases.", "r²SCAN can give a metal moments that are too large, or that the real one lacks, and can choose the wrong order."], "caution": "The crystal's structure or ground state is in some doubt; see the notes after the results.", "structure": {"cell": {"a": 9.768, "b": 5.518, "c": 7.812, "beta": 104.26}, "sites": [["Y", "8f", 0.1485, 0.1451, 0.1474], ["Co", "8f", 0.1522, 0.3454, 0.5017], ["In", "4e", 0, 0.6429, 0.25]], "relaxed_in": "r²SCAN", "starting_structure": "a guess, made by putting other elements into a known structure and scaling its cell"}, "values": {"filled_shells": {"Y 4d": {"electrons_per_atom": 2.1, "centre_eV": -1.82, "lower_mark_eV": -4.5, "upper_mark_eV": -0.3}, "Co 3d": {"electrons_per_atom": 7.9, "centre_eV": -1.89, "lower_mark_eV": -3.2, "upper_mark_eV": -0.6}, "In 5s": {"electrons_per_atom": 1.2, "centre_eV": -6.02, "lower_mark_eV": -7.2, "upper_mark_eV": -2.5}, "In 5p": {"electrons_per_atom": 2.6, "centre_eV": -2.22, "lower_mark_eV": -4.3, "upper_mark_eV": -0.4}}, "states_at_the_fermi_level_per_eV_per_atom": 0.83, "mean_states_per_eV_per_atom_in_ranges_from_the_fermi_level": {"−1.5 to 0 eV": 1.14, "−0.3 to 0 eV": 0.91, "0 to 0.3 eV": 0.68, "0 to 1.5 eV": 0.81}, "shares_at_the_fermi_level_percent": {"Co 3d": 44, "Y 4d": 30, "In 5p": 15, "In 5s": 1, "the rest": 10}, "states_at_the_fermi_level_per_eV_per_atom_of_its_element": {"Y 4d": 0.61, "Co 3d": 0.92, "In 5s": 0.04, "In 5p": 0.62}}, "ground_state": {"method": "r²SCAN", "program": "our DFT code", "energy_above_hull_meV_per_atom": 104, "magnetic_order": "antiferromagnetic"}, "notes_on_the_results": {"notes": ["Within 1.5 eV of the Fermi level the density of states, per eV and atom and averaged over about 0.1 eV, is highest (1.51) at −1.00 eV. Within 1.5 eV of the Fermi level it is lowest (0.49) at +0.30 eV.", "The remaining notes are on the crystal's structure and ground state.", "Another structure of this formula, one built by analogy with a form of Y₂Ni₂In, in space group Cmmm, lies 91 meV per atom below the crystal."]}, "run_times": {"this_property": ["Our DFT code, r²SCAN single point with density of states (10 atoms, 320 k-points, 1,764-point k-mesh for the density of states, spin-polarised): 6.0 min on 16 vCPUs (Intel Xeon)."]}}